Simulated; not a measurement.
{"formula": "Sm5Ir2", "space_group": "C2/c", "property": "surface energy and work function", "of": {"face": "(1 0 0)", "termination": "Sm, with Ir at 1.73 Å beneath it as cut"}, "method": {"name": "r²SCAN on a slab", "program": "our DFT code", "known_error": "In our r²SCAN tests, work functions were 0.2 eV too low on average and up to 0.7 (37 faces of 16 crystals), and five elements' mean surface energies within 21% of measurement; compounds' are untested."}, "notes": ["The surface stress is rough: in our test on one face of a metal, it went from 0.8 to 1.9 N/m with the mesh and the thickness.", "The cut breaks 29.2 Sm–Sm (3.64 to 3.70 Å) and 8.3 Sm–Ir (3.16 Å) bonds per nm², for the two new faces together.", "The slab is bare and stoichiometric. A learned potential (PET-OMat) chose its cut and starting positions, from which r²SCAN relaxed it. A reconstruction may have been missed, and no other thickness was tried.", "The values leave out spin–orbit coupling.", "The remaining notes are on the crystal's structure and ground state.", "Sm is calculated as trivalent, with its 4f electrons held in the core, so their moment and levels are left out. Its PAW file is pslibrary's, regenerated with an added f projector that was set by agreement with VASP.", "The ground state's values with spin–orbit coupling are our DFT code's without it, plus the changes that VASP finds in r²SCAN, since our DFT code can't add it with our PAW files that hold 4f electrons in the core."], "values": {"surface_energy_J_per_m2": 0.99, "work_function_eV": 2.7, "tensile_surface_stress_averaged_over_directions_N_per_m": 0.7, "outer_atoms_move_out_from_slab_middle_A": {"Sm": -0.17}}, "structure": {"cell": {"a": 16.268, "b": 6.631, "c": 7.231, "beta": 96.54}, "sites": [["Sm", "4e", 0, 0.0678, 0.25], ["Sm", "8f", 0.0923, 0.3862, 0.9168], ["Sm", "8f", 0.2183, 0.0659, 0.3185], ["Ir", "8f", 0.111, 0.2138, 0.5733]], "relaxed_in": "r²SCAN", "starting_structure": "a calculated one from the Materials Project", "slab": {"atoms": 28, "thickness_A": 16.2, "surface_cell": {"a": 6.63, "b": 7.23, "gamma": 90.0}}}, "ground_state": {"method": "r²SCAN", "program": "our DFT code", "energy_above_hull_meV_per_atom": 0, "magnetic_order_without_4f_moments": "none"}, "run_times": {"this_property": ["The learned potential PET-OMat, first guess at the structure, which DFT may not use (14 atoms): 6 s on 4 vCPUs (Intel Xeon).", "The learned potential PET-OMat, screening and relaxations of candidate slabs, 3 runs (at most 112 atoms): from 36 s (1 face) to 3.4 min (15 faces) on 16 vCPUs (AMD EPYC), summing to 5.2 min.", "Our DFT code, r²SCAN relaxation in a fixed cell, 4 runs (cell with vacuum): from 53 s (28 atoms, 30 k-points, 5 steps) to 7.1 min (56 atoms, 18 k-points, 12 steps) on 16 vCPUs (AMD EPYC), summing to 10 min.", "Our DFT code, r²SCAN single point, 8 runs: from 56 s (28 atoms, 72 k-points, cell with vacuum) to 4.2 min (56 atoms, 36 k-points, cell with vacuum) on 16 vCPUs (AMD EPYC), summing to 14 min.", "Together these used 7.9 vCPU-hours.", "These runs were for 4 cuts of its faces together."]}}